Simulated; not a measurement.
{"formula": "Ba4Cu3Ge20", "space_group": "Pm-3n", "property": "relaxed structure and ground state", "method": {"name": "AM05", "program": "VASP 6.6.1", "in_general": "The crystal is relaxed with density functional theory in VASP, a plane-wave PAW code, using AM05, a GGA functional, with spin. DFT starts from a learned potential's guess (PET-MAD or PET-OMat) where that lies near the starting structure, and from the starting structure too where the guess goes far. A few collinear magnetic orders are tried wherever a moment survives, and the relaxation keeps the starting symmetry unless such an order lowers it. All this is at 0 K, for perfectly ordered crystals, without zero-point energy, spin–orbit coupling, a Hubbard U or long-range dispersion forces. VASP gives the energies, forces and stresses, and our own optimiser moves the atoms and the cell, with the stress corrected for the finite cutoff."}, "structure": {"cell": {"a": 10.612}, "sites": [["Ba", "2a", 0, 0, 0], ["Ba", "6c", 0.25, 0, 0.5], ["Cu", "6d", 0.25, 0.5, 0], ["Ge", "16i", 0.183, 0.183, 0.183], ["Ge", "24k", 0, 0.1195, 0.3174]], "relaxed_in": "AM05", "starting_structure": "a measured one from the Crystallography Open Database", "before_relaxation": {"space_group": "Pm-3n", "cell": {"a": 10.676}, "sites": [["Ba", "2a", 0, 0, 0], ["Ba", "6c", 0.25, 0, 0.5], ["Cu", "6d", 0.25, 0.5, 0], ["Ge", "16i", 0.1832, 0.1832, 0.1832], ["Ge", "24k", 0, 0.1194, 0.3148]]}}, "values": {"volume_Å3_per_atom": 22.13, "density_g_per_cm3": 6.09, "formation_energy_eV_per_atom": -0.295, "band_gap_eV": 0.0, "magnetic_order": "none"}, "measured": ["Measured at an unlisted temperature: a = 10.676 Å (Johnsen et al., Chemistry of Materials 18, 4633, 2006; COD 4002394). The relaxed volume is 1.8% smaller. In the measured cell, the relaxed fractional coordinates put every atom within 0.03 Å of its measured place."], "notes_on_the_results": {"notes": ["Relaxed Ba₄Cu₃Ge₂₀: space group Pm-3n, 54 atoms in the primitive cell, 22.13 Å³ per atom, 6.09 g/cm³", "Neighbours: Ba1 has 20 Ge (8 at 3.36 and 12 at 3.60 Å). Ba2 has 20 Ge (8 at 3.52, 8 at 3.95 and 4 at 4.10 Å) and 4 Cu at 3.75 Å. Cu has 4 Ge at 2.38 Å and 4 Ba at 3.75 Å. Ge1 has 4 Ge (1 at 2.46 and 3 at 2.50 Å), 4 Ba (1 at 3.36 and 3 at 3.95 Å) and 3 Cu at 3.95 Å [6 more Ge at 3.88 to 3.96 Å]. Ge2 has 1 Cu at 2.38 Å, 3 Ge (2 at 2.50 and 1 at 2.54 Å) and 4 Ba (2 at 3.52, 1 at 3.60 and 1 at 4.10 Å) [7 more Ge at 3.88 to 4.01 Å].", "Formation energy: −0.295 eV per atom, from bcc Ba (space group Im-3m), fcc Cu (space group Fm-3m) and Ge (space group Fd-3m).", "Magnetism: no moments survive from a start with parallel spins.", "Band gap (AM05): none, so it is a metal. The density of states at the Fermi level, averaged over about 0.1 eV, is 0.30 per eV per atom."]}, "run_times": {"this_calculation": ["The learned potential PET-MAD, first guess at the structure, which DFT may not use (54 atoms): 14 s on 4 vCPUs (AMD EPYC).", "VASP, AM05 single point, 2 runs (54 atoms): 7.4 min (4 k-points, spin-polarised, light settings) and 39 min (54 k-points) on 32 vCPUs (AMD EPYC).", "The learned potential PET-OMat, finite-difference Hessian to precondition DFT's relaxation (54 atoms): 10 s on 4 vCPUs (AMD EPYC).", "VASP, AM05 relaxation (54 atoms, 3×3×3 k-mesh, 7 steps): 39 min on 32 vCPUs (AMD EPYC).", "VASP, AM05 single point with band energies (54 atoms, 54 k-points, bands at 26 k-points): 1.8 h on 32 vCPUs (AMD EPYC).", "Together these used 103 vCPU-hours."]}}